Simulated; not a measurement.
{"formula": "MnCoAs2", "space_group": "Pnnm", "property": "Bader charges", "method": {"name": "r²SCAN, with Bader's analysis of the density", "program": "our DFT code", "known_error": "In our tests on over 100 crystals, our DFT code's and VASP's mean charges of an element differed by 0.01 e in the median, and by about 0.3 e at most, in perchlorates, where our DFT code's match a calculation with all the electrons."}, "notes": ["A Bader charge is not an oxidation state: in a salt it's usually smaller, and in an alloy it also counts how the atoms share the space.", "Our own script averages the atoms' charges, and gives any maximum of the density on a bond between two like atoms of a non-metal or metalloid to those atoms.", "Electrons between the atoms, as in an electride, count as an atom's unless the density has a maximum there.", "The remaining notes are on the crystal's structure and ground state.", "The crystal's relaxation began in space group Pmn2_1 with 8 atoms in the primitive cell, and ended within 0.03 Å of the higher symmetry of space group Pnnm.", "r²SCAN puts the magnetic metals Cr, Fe and Co too low in energy beside many of their compounds, so one that has been made can seem unstable, most of all where that element is among its competing phases.", "r²SCAN can give a metal moments that are too large, or that the real one lacks, and can choose the wrong order."], "values": {"mean_charges_e": {"Mn": 0.86, "Co": 0.27, "As": -0.57}, "mean_basin_volumes_Å3": {"Mn": 10.7, "Co": 11.6, "As": 19.9}}, "structure": {"cell": {"a": 5.23, "b": 6.378, "c": 3.723}, "sites": [["Mn", "2a", 0, 0, 0], ["Co", "2d", 0, 0.5, 0.5], ["As", "4g", 0.2348, 0.3387, 0]], "relaxed_in": "r²SCAN", "starting_structure": "a calculated one from the Open Quantum Materials Database"}, "ground_state": {"method": "r²SCAN", "program": "our DFT code", "energy_above_hull_meV_per_atom": 60, "magnetic_order": "ferromagnetic"}, "run_times": {"this_property": ["Our DFT code, r²SCAN single point with Bader charges (8 atoms, 700 k-points, spin-polarised): 50 s on 16 vCPUs (Intel Xeon)."]}}